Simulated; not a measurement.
{"material": "amorphous SiO₂/largely crystalline HfO₂ with an oxide layer of 50% Ca and 50% Sn", "family": "dipole layers between amorphous silica and largely crystalline hafnia", "design": {"dopant": "Sn", "codopant": "Ca", "share": 50}, "added_cations_1e14_per_cm2": {"Ca": 3.63, "Sn": 3.63}, "method": "Learned potentials made this structure. NEP89 quenched the two films, and PET-MAD relaxed them, and then, with every mass set to 25 u, melted the middle of the stack at 5000 K, held it at 3200 K for 4.5 ps, cooled it to 1400 K in 9 ps and then to 100 K, and relaxed it. r²SCAN at 500 eV (PAW, Γ point, dipole correction) then relaxed it for up to 12 steps, towards 0.12 eV/Å. Atoms tagged 0 stayed where the potentials put them, and those tagged 2 moved as one body. The undoped stacks' and crystalline oxides' values were calculated beforehand in the DFT code, with the same PAW files. A threshold shift is the vacuum step of a blank, which is the same stack with a layer of HfO₂, less this stack's.", "check_against_measurements": "This method missed its check: for six elements, differences between mean shifts were 0.32 V off, where 0.25 was allowed and predicting no change gives 0.44. That supports a large change's direction, and not its size. The other quantities are unchecked. No measured shift was compared for Ca. No measured shift was compared for Sn.", "limits": "There is no silicon channel, gate metal or fixed charge, and the layer was put at the interface by hand. The potentials have no explicit long-range electrostatics. PET-MAD's energies favour large dipoles more than r²SCAN's do, so it probably exaggerates differences between layers. The slab's free faces can set its gap. The melt's height is fixed by an assumed volume for each oxide, which the added thickness mostly repeats.", "note": "This is one small glass. Its step scatters from glass to glass by 0.6 to 1.2 V, depending on the layer, so only the mean of many is a prediction. A state's shares are as the DFT code divides it among the atoms, and another division would give other shares.", "zero_of_the_shifts": "The blank only adds HfO₂ to HfO₂, which should shift nothing, yet its vacuum step lies 0.26 ± 0.05 V from that of the stack with no layer, for an unknown cause. So the zero of these shifts is unsure by about that much, and those from the blank were mostly more negative than the measured ones.", "threshold_shift_of_all_cells_V": {"mean": -0.522, "standard_error": 0.074, "cells": 123, "mean_from_the_stack_with_no_layer": -0.273}, "r2SCAN": {"vacuum_step_hafnia_less_silica_eV": -1.065, "slab_gap_eV": 3.499, "highest_filled_state_shares": {"O": 0.95, "Si": 0.0, "Hf": 0.05, "Sn": 0.0, "Ca": 0.0}, "lowest_empty_state_shares": {"O": 0.58, "Si": 0.03, "Hf": 0.04, "Sn": 0.32, "Ca": 0.03}, "threshold_shift_V": -0.879, "largest_force_left_eV_per_angstrom": 0.085, "dopants": {"Ca": {"effective_coordination_number": 5.97, "oxygen_bond_angstrom": 2.458, "share_of_its_oxygens_on_Si": 0.52, "share_of_its_oxygens_on_Hf": 0.52}, "Sn": {"effective_coordination_number": 5.1, "oxygen_bond_angstrom": 2.041, "share_of_its_oxygens_on_Si": 0.56, "share_of_its_oxygens_on_Hf": 0.39}}, "Si_O_Si_bridges": 40, "oxygens_on_one_Si": 16, "O_O_bonds": 0}, "structure_from_the_learned_potentials": {"cell_angstrom": [10.5, 10.5, 29.0], "elements": "O O O O O Si Si O Si Si Si Si O O O O O O Si O O O Si O Si Si O Si Si O O O O O O Si O O O O Si O O O O Si Si Si O O O Si Si Si O O O O O O O Si O O O Si O O Si Si O O Hf Hf O Hf Hf O Hf O O O O O Hf O O O O Hf O O Hf Hf Hf Hf Hf O Hf O O Hf Hf O O O O O O O O Hf O O Hf O Hf O O O O O Hf O O Hf O O O O O Hf O O O O Hf O Hf O O O Hf O O O Sn O Sn O O Ca O Sn O Ca Ca O O O Sn Ca O O", "tags": "11100010101011010011110001001100010111001110101101010011110111000111000021212112221112111112212111112221211122222222222121111112212221112112122211111111111111111111", "positions_angstrom": [[6.611, 3.548, 12.43], [1.393, 7.639, 9.945], [1.208, 9.376, 12.124], [3.056, 2.138, 5.289], [9.836, 2.84, 7.581], [6.588, 8.017, 8.538], [1.405, 6.668, 14.904], [6.633, 6.939, 7.334], [2.782, 8.258, 9.389], [5.746, 5.693, 6.846], [7.107, 3.482, 10.898], [9.728, 3.36, 6.027], [9.962, 9.523, 10.081], [2.974, 3.578, 12.508], [7.892, 8.933, 8.384], [0.334, 1.734, 9.733], [4.562, 0.267, 6.456], [6.863, 2.815, 7.522], [7.837, 6.46, 10.832], [0.573, 2.852, 11.998], [9.983, 9.362, 15.103], [6.682, 7.433, 10.083], [1.737, 2.535, 6.122], [1.404, 1.349, 7.198], [3.181, 6.99, 6.702], [0.082, 7.009, 9.213], [0.522, 5.616, 8.531], [4.098, 9.515, 7.323], [10.194, 9.668, 11.655], [7.003, 9.224, 13.867], [2.936, 9.624, 8.474], [5.341, 8.984, 8.212], [10.031, 4.957, 6.152], [9.783, 0.688, 12.022], [1.696, 6.51, 6.3], [9.998, 2.035, 11.11], [3.455, 8.869, 10.796], [2.218, 5.805, 13.775], [3.284, 7.019, 8.336], [5.412, 4.876, 8.207], [3.475, 4.857, 13.367], [8.529, 2.648, 10.815], [7.488, 4.968, 10.365], [1.871, 3.975, 6.891], [7.462, 4.462, 15.206], [6.883, 3.196, 5.927], [9.552, 8.839, 16.584], [1.981, 2.303, 12.679], [3.531, 8.483, 6.2], [6.085, 6.774, 14.717], [0.426, 2.668, 5.166], [2.737, 9.855, 11.968], [5.512, 3.273, 8.322], [0.095, 1.511, 8.154], [10.238, 8.098, 8.028], [9.321, 6.774, 10.213], [2.124, 8.082, 15.195], [10.271, 6.682, 14.603], [6.562, 4.777, 5.797], [9.251, 8.567, 12.275], [3.622, 9.38, 13.242], [9.391, 9.374, 8.596], [9.449, 0.382, 8.056], [4.343, 6.039, 6.122], [8.344, 2.953, 5.319], [9.209, 0.209, 18.865], [5.917, 2.922, 9.878], [7.568, 6.58, 12.47], [0.892, 5.282, 6.992], [4.426, 1.811, 6.08], [4.299, 2.592, 7.503], [5.72, 2.302, 5.232], [7.386, 1.768, 23.403], [0.572, 3.116, 19.569], [2.133, 0.624, 23.823], [0.212, 7.381, 19.634], [3.886, 1.774, 23.403], [5.666, 9.438, 20.21], [2.2, 0.303, 18.587], [2.13, 5.878, 23.831], [0.383, 3.027, 21.824], [9.133, 8.317, 23.772], [9.169, 10.249, 17.295], [4.576, 6.795, 17.543], [3.849, 2.85, 19.68], [5.638, 0.624, 23.826], [3.828, 1.483, 18.091], [4.38, 4.265, 14.625], [6.913, 3.759, 18.007], [7.303, 2.863, 19.776], [6.306, 1.162, 16.816], [0.381, 5.553, 22.016], [3.881, 7.028, 23.401], [6.128, 7.632, 16.514], [9.134, 9.685, 22.294], [5.671, 5.37, 18.561], [7.277, 7.948, 19.673], [5.642, 4.182, 20.23], [7.609, 2.803, 16.247], [0.28, 5.461, 18.8], [9.131, 5.876, 23.834], [0.382, 1.77, 23.404], [5.635, 9.689, 22.298], [2.192, 1.732, 20.025], [5.633, 5.88, 23.83], [2.098, 9.387, 20.095], [4.015, 4.227, 18.106], [1.564, 3.325, 17.817], [7.386, 0.302, 22.006], [5.633, 3.066, 23.778], [9.134, 3.062, 23.786], [2.132, 9.691, 22.294], [2.13, 8.319, 23.766], [0.382, 8.279, 21.814], [7.384, 7.025, 23.403], [0.382, 0.306, 22.008], [9.133, 4.435, 22.311], [7.393, 3.025, 21.825], [5.629, 8.32, 23.772], [6.752, 9.042, 17.984], [3.884, 8.28, 21.814], [4.365, 0.96, 14.798], [2.196, 5.27, 18.07], [2.226, 4.265, 20.18], [7.878, 1.092, 19.046], [5.58, 0.23, 18.474], [2.648, 0.988, 11.866], [7.388, 8.274, 21.816], [3.882, 5.552, 22.018], [5.03, 9.2, 15.822], [3.887, 0.306, 22.01], [5.633, 4.44, 22.308], [2.135, 3.065, 23.778], [5.56, 1.679, 19.898], [0.087, 1.061, 18.962], [7.225, 6.496, 17.967], [0.381, 7.027, 23.4], [5.559, 6.856, 19.993], [3.887, 8.116, 19.696], [9.132, 0.619, 23.824], [8.919, 6.873, 20.082], [7.385, 5.552, 22.017], [2.13, 4.438, 22.307], [3.885, 3.028, 21.821], [9.453, 3.007, 16.619], [10.404, 8.023, 17.702], [8.715, 8.016, 14.028], [1.483, 5.766, 16.281], [3.169, 9.781, 15.214], [4.62, 5.746, 12.587], [1.925, 0.229, 16.507], [10.306, 1.201, 15.292], [1.701, 1.936, 14.227], [6.218, 4.992, 13.761], [3.871, 9.526, 18.289], [3.232, 2.572, 15.988], [5.39, 7.915, 12.708], [9.118, 9.468, 19.932], [2.331, 6.886, 19.36], [7.844, 1.436, 14.755], [6.246, 0.25, 14.956], [9.503, 5.459, 16.742], [9.142, 3.653, 20.081], [8.303, 7.832, 16.066]]}, "structure_after_r2SCAN": {"cell_angstrom": [10.5, 10.5, 29.0], "elements": "O O O O O Si Si O Si Si Si Si O O O O O O Si O O O Si O Si Si O Si Si O O O O O O Si O O O O Si O O O O Si Si Si O O O Si Si Si O O O O O O O Si O O O Si O O Si Si O O Hf Hf O Hf Hf O Hf O O O O O Hf O O O O Hf O O Hf Hf Hf Hf Hf O Hf O O Hf Hf O O O O O O O O Hf O O Hf O Hf O O O O O Hf O O Hf O O O O O Hf O O O O Hf O Hf O O O Hf O O O Sn O Sn O O Ca O Sn O Ca Ca O O O Sn Ca O O", "tags": "11100010101011010011110001001100010111001110101101010011110111000111000021212112221112111112212111112221211122222222222121111112212221112112122211111111111111111111", "positions_angstrom": [[6.646, 3.421, 12.36], [1.36, 7.634, 9.898], [1.087, 9.188, 12.148], [3.056, 2.138, 5.289], [9.836, 2.84, 7.581], [6.588, 8.017, 8.538], [1.275, 6.387, 14.702], [6.633, 6.939, 7.334], [2.752, 8.24, 9.358], [5.746, 5.693, 6.846], [7.112, 3.406, 10.828], [9.728, 3.36, 6.027], [10.029, 9.499, 10.019], [2.959, 3.346, 12.355], [7.892, 8.933, 8.384], [0.361, 1.708, 9.722], [4.562, 0.267, 6.456], [6.863, 2.815, 7.522], [7.824, 6.39, 10.764], [0.509, 2.802, 11.979], [9.849, 9.103, 14.9], [6.657, 7.377, 10.058], [1.737, 2.535, 6.122], [1.404, 1.349, 7.198], [3.181, 6.99, 6.702], [0.055, 7.011, 9.169], [0.522, 5.616, 8.531], [4.098, 9.515, 7.323], [10.115, 9.594, 11.61], [6.835, 8.958, 13.779], [2.936, 9.624, 8.474], [5.341, 8.984, 8.212], [10.031, 4.957, 6.152], [9.769, 0.627, 11.979], [1.696, 6.51, 6.3], [9.973, 1.976, 11.07], [3.406, 8.781, 10.78], [2.133, 5.59, 13.553], [3.284, 7.019, 8.336], [5.412, 4.876, 8.207], [3.405, 4.655, 13.193], [8.511, 2.557, 10.708], [7.484, 4.896, 10.295], [1.871, 3.975, 6.891], [7.36, 4.269, 15.109], [6.883, 3.196, 5.927], [9.429, 8.54, 16.368], [1.894, 2.154, 12.619], [3.531, 8.483, 6.2], [5.904, 6.56, 14.522], [0.426, 2.668, 5.166], [2.617, 9.679, 11.967], [5.512, 3.273, 8.322], [0.095, 1.511, 8.154], [10.219, 8.084, 7.967], [9.288, 6.744, 10.142], [2.014, 7.761, 15.109], [10.171, 6.456, 14.313], [6.562, 4.777, 5.797], [9.021, 8.585, 12.117], [3.499, 9.127, 13.202], [9.397, 9.366, 8.559], [9.449, 0.382, 8.056], [4.343, 6.039, 6.122], [8.344, 2.953, 5.319], [8.998, -0.162, 18.655], [5.886, 2.867, 9.857], [7.578, 6.453, 12.398], [0.892, 5.282, 6.992], [4.426, 1.811, 6.08], [4.299, 2.592, 7.503], [5.72, 2.302, 5.232], [7.168, 1.34, 23.157], [0.341, 2.712, 19.338], [1.915, 0.196, 23.576], [0.062, 7.063, 19.418], [3.667, 1.347, 23.157], [5.444, 9.04, 19.96], [1.981, -0.078, 18.393], [1.912, 5.45, 23.584], [0.164, 2.6, 21.578], [8.915, 7.89, 23.526], [8.97, 9.922, 17.078], [4.438, 6.526, 17.347], [3.635, 2.473, 19.434], [5.419, 0.196, 23.58], [3.619, 1.112, 17.86], [4.28, 4.069, 14.48], [6.704, 3.417, 17.781], [7.085, 2.495, 19.539], [6.172, 0.877, 16.657], [0.162, 5.125, 21.77], [3.662, 6.6, 23.154], [6.013, 7.348, 16.345], [8.915, 9.258, 22.048], [5.462, 5.018, 18.321], [7.112, 7.551, 19.454], [5.414, 3.798, 19.977], [7.454, 2.521, 16.042], [0.058, 5.132, 18.53], [8.912, 5.448, 23.587], [0.164, 1.343, 23.157], [5.416, 9.261, 22.052], [1.991, 1.333, 19.816], [5.414, 5.452, 23.584], [1.831, 8.941, 19.838], [3.8, 3.889, 17.852], [1.357, 2.925, 17.595], [7.167, -0.125, 21.759], [5.414, 2.638, 23.532], [8.916, 2.635, 23.54], [1.914, 9.264, 22.048], [1.911, 7.891, 23.52], [0.164, 7.851, 21.567], [7.165, 6.597, 23.156], [0.164, -0.122, 21.762], [8.914, 4.007, 22.065], [7.174, 2.598, 21.578], [5.411, 7.892, 23.526], [6.641, 8.712, 17.799], [3.665, 7.852, 21.568], [4.181, 0.688, 14.682], [1.937, 4.884, 17.833], [1.994, 3.865, 19.932], [7.681, 0.72, 18.873], [5.377, -0.142, 18.249], [2.506, 0.801, 11.832], [7.169, 7.847, 21.57], [3.664, 5.124, 21.771], [4.899, 8.97, 15.775], [3.668, -0.122, 21.764], [5.415, 4.012, 22.062], [1.916, 2.637, 23.532], [5.348, 1.302, 19.659], [-0.124, 0.688, 18.756], [7.049, 6.139, 17.742], [0.163, 6.599, 23.154], [5.378, 6.458, 19.779], [3.706, 7.706, 19.442], [8.913, 0.191, 23.578], [8.765, 6.518, 19.838], [7.167, 5.124, 21.77], [1.912, 4.011, 22.061], [3.666, 2.6, 21.575], [9.278, 2.675, 16.462], [10.299, 7.747, 17.485], [8.596, 7.779, 13.814], [1.287, 5.393, 16.015], [3.033, 9.47, 15.162], [4.562, 5.516, 12.408], [1.679, -0.102, 16.327], [10.219, 0.942, 15.17], [1.587, 1.816, 14.157], [6.1, 4.782, 13.674], [3.642, 9.167, 18.079], [3.104, 2.329, 15.863], [5.267, 7.715, 12.55], [8.936, 9.09, 19.707], [2.159, 6.47, 19.127], [7.63, 1.204, 14.524], [6.066, -0.003, 14.81], [9.29, 5.188, 16.503], [8.925, 3.283, 19.851], [8.206, 7.501, 15.852]]}, "run_times": ["melt and quench of 2 cells with the learned potential PET-MAD, 64 runs (164 atoms): 2,916 to 5,098 s each on 4 vCPUs (AMD EPYC, Intel Xeon).", "r²SCAN relaxation, 128 runs (164 atoms): 119 to 1,020 s each on 16 vCPUs (AMD EPYC, Intel Xeon).", "HSE06 single point, 2 runs (164 atoms): 821 to 843 s each on 16 vCPUs (Intel Xeon)."]}